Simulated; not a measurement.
{"formula": "Rb3Ac2NpS6", "space_group": "C2/m", "property": "refractive index and optical absorption", "method": {"name": "r²SCAN+rVV10 by independent particles, moved to HSE06's gap, without excitons, local fields, phonons or spin–orbit coupling", "program": "dft", "known_error": "We have no test on magnets, and in our tests on 54 other crystals with direct gaps over 1.2 eV, it missed the refractive index measured below the gap by 3% on average."}, "notes": ["In a magnet one shift for all transitions is crude, and those within an ion's own shell, which colour many such crystals, are missing. With Np, spin–orbit coupling could lower the edge by anything from almost nothing to about 1.2 eV, and no value from this spectrum is corrected for that. If p, d or f levels of Np form a band edge, spin–orbit coupling mixes them, which can brighten a weak or forbidden transition, though not one that parity forbids, and can shrink the spread between polarisations. r²SCAN+rVV10 misplaces the f levels of Np, so the transitions from or to them are unreliable.", "Spin–orbit coupling, which is left out, splits a partly filled f shell, and may change the gap and this spectrum markedly.", "The onsets share the error of HSE06's gap. We have no test on such magnets, and in our tests on four magnetic dioxides of actinides HSE06 missed the measured gap by 0.3 eV on average.", "The remaining notes are on the crystal's structure and ground state.", "A partly filled 5f shell has several states in r²SCAN, and a calculation can end in one that is up to 0.1 eV per atom above the lowest, with another gap and another ranking of the magnetic orders.", "The ground state's moments on neptunium are the spins alone, without the orbital moments that spin–orbit coupling brings. The real moments on neptunium, and their order, may be quite different, or they may vanish.", "r²SCAN puts the filled 5f levels of neptunium too high and the empty ones too low, so the real gap may be much wider than r²SCAN's.", "With spin–orbit coupling a gap in r²SCAN+rVV10 is usually too narrow, so it needn't be nearer the real one than the gap without.", "r²SCAN+rVV10 can choose the wrong magnetic order, or give one to a crystal that really has none."], "structure": {"cell": {"a": 7.538, "b": 13.056, "c": 8.016, "beta": 108.29}, "sites": [["Rb", "2a", 0, 0, 0], ["Rb", "4g", 0, 0.3323, 0], ["Ac", "4h", 0, 0.1666, 0.5], ["Np", "2d", 0, 0.5, 0.5], ["S", "4i", 0.2477, 0, 0.7033], ["S", "8j", 0.2279, 0.3399, 0.7033]], "relaxed_in": "r²SCAN+rVV10", "starting_structure": "a calculated one from the Alexandria database"}, "values": {"refractive_index_at_long_wavelengths": 2.11, "electronic_permittivity": 4.46, "refractive_index_at_589_nm": 2.25, "refractive_index_at_589_nm_by_polarisation": {"perpendicular to the ab plane": 2.08, "at 15° from a": 2.33, "at 15° from b": 2.33}, "birefringence_at_long_wavelengths": 0.147, "birefringence_at_589_nm": 0.248, "abbe_number": null, "onset_of_direct_absorption_at_1_per_μm_eV": 2.39, "onset_above_band_gap_eV": 0.06, "onset_of_direct_absorption_at_10_per_μm_eV": 4.31, "direct_absorption_at_589_nm_per_μm": 0, "efficiency_of_an_ideal_solar_cell_0.5_μm_thick_by_direct_absorption_percent": 14.4}, "ground_state": {"method": "r²SCAN+rVV10", "program": "dft", "energy_above_hull_meV_per_atom": 6, "magnetic_order": "antiferromagnetic"}, "notes_on_the_results": {"notes": ["Every transition is moved up by 0.93 eV, which makes the least direct gap 2.34 eV, as in HSE06. That is also its band gap, to within 0.02 eV.", "The transition across r²SCAN+rVV10's least direct gap is weak: its Kane energy 2|p|²/m is 0.15 eV, as a mean over polarisations. That is summed over the 2 transitions within about 0.03 eV of the lowest. The first transition at that point whose mean Kane energy is 1 eV or more lies 1.91 eV higher.", "Some polarisation reaches 1 per μm at 2.36 eV, and at 2.81 eV all of them do, a spread of 0.45 eV. The first polarisation lies at 35° from a and the last perpendicular to the ab plane, 89° apart.", "Up to 9 eV, the mean ε₂, smoothed by 0.1 eV, has peaks of 1.2 at 2.9 eV and 6.0 at 8.2 eV.", "The mean index rises by 0.1769 from 656 to 486 nm, for an Abbe number of 7.1, which doesn't count, since the crystal absorbs at or near those wavelengths.", "Sunlight (AM1.5G) offers 8.5 mA/cm² above the band gap of 2.33 eV, of which a film 500 nm thick on a mirror, with no reflection at its front, absorbs 7.7. With only the radiative loss of a perfect absorber with that gap, a film's efficiency would be 14.4%.", "The remaining notes are on the crystal's structure and ground state.", "The spins lie 7.5 Å or more apart and hardly couple, so they would be paramagnetic at all but the lowest temperatures."]}, "run_times": {"this_property": ["HSE06 single point with band energies, 2 runs (24 atoms, 8 k-points, bands at 2 k-points, spin-polarised): 15 to 29 min each on 32 vCPUs (Intel Xeon).", "PBEsol+U single point, 2 runs (24 atoms, 4 k-points, spin-polarised): 48 s to 2.4 min each on 4 vCPUs (Intel Xeon).", "PBEsol+U single point (24 atoms, 4 k-points, spin-polarised): 3.0 min on 16 vCPUs (Intel Xeon).", "PBEsol+U search for the lowest filling of the orbitals (24 atoms, 4 k-points, spin-polarised, light settings): 89 s on 4 vCPUs (Intel Xeon).", "r²SCAN+rVV10 single point with independent-particle optics, with its SCF unconverged, 4 runs (24 atoms, 64 k-points, spin-polarised): from 9.8 min (1 k-point for the optics, 111 empty bands) to 19 min (202 empty bands) on 16 vCPUs (Intel Xeon), summing to 62 min.", "r²SCAN+rVV10 single point with independent-particle optics, 2 runs (24 atoms, 64 k-points, spin-polarised): 28 min (1 k-point for the optics, 111 empty bands) and 1.7 h (202 empty bands, k·p interpolation between the k-points) on 32 vCPUs (Intel Xeon).", "Together these used 112 vCPU-hours."]}}